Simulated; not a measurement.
{"formula": "CrTeI", "space_group": "P3m1", "property": "effective masses", "method": {"name": "r²SCAN+rVV10 without spin–orbit coupling or phonons, as the bare bands' conductivity masses, averaged over each edge's carriers at 300 K", "program": "The DFT code and BoltzTraP2 26.3.1", "known_error": "We have no test on magnets, whose masses depend strongly on the functional."}, "notes": ["A carrier's mass is the harmonic mean over directions.", "The distance to the next band is the least at one k-point, among the states within 0.1 eV of the edge.", "A density-of-states mass is that of one band with both spins which would hold as many carriers.", "The moments are held in their order, which a real crystal may have lost at 300 K. Another order, even of nearly the same energy, can halve or double a heavy mass.", "Coordinates of k are in the reciprocal axes of the conventional cell.", "The remaining notes are on the crystal's structure and ground state.", "Without a U, the gap in r²SCAN+rVV10 of a compound with moments on an open d shell can be several times too narrow.", "With spin–orbit coupling a gap in r²SCAN+rVV10 is usually too narrow, so it needn't be nearer the real one than the gap without.", "r²SCAN+rVV10 can choose the wrong magnetic order, or give one to a crystal that really has none."], "caution": "Some of these results are doubtful; see the notes after them.", "structure": {"cell": {"a": 3.918, "c": 6.663}, "sites": [["Cr", "1a", 0, 0, 0], ["Te", "1b", "1/3", "2/3", 0.2227], ["I", "1c", "2/3", "1/3", 0.7475]], "relaxed_in": "r²SCAN+rVV10", "starting_structure": "a calculated one from the Alexandria database"}, "values": {"electron_mass_mₑ": 0.75, "electron_masses_by_direction_mₑ": {"in the ab plane": 0.66, "along c": 1.0}, "electron_density_of_states_mass_mₑ": 1.9, "effective_density_of_conduction_states_at_300_K_per_cm3": 6.4e+19, "conduction_bottom_at": "near k = (0.28, 0.28, 0)", "distance_to_the_next_conduction_band_of_its_spin_eV": 0.06, "distance_to_the_conduction_bottom_of_the_other_spin_eV": 1.08, "hole_mass_mₑ": 0.8, "hole_masses_by_direction_mₑ": {"in the ab plane": 2.1, "along c": 0.36}, "hole_density_of_states_mass_mₑ": 1.5, "effective_density_of_valence_states_at_300_K_per_cm3": 4.5e+19, "valence_top_at": "near k = (0.03, 0.03, 0)", "distance_to_the_next_valence_band_of_its_spin_eV": 0.35, "distance_to_the_valence_top_of_the_other_spin_eV": 0.16}, "ground_state": {"method": "r²SCAN+rVV10", "program": "dft", "energy_above_hull_meV_per_atom": 0, "magnetic_order": "ferromagnetic", "kind_of_order_is_decided_in_this_method": false}, "notes_on_the_results": {"notes": ["Spin–orbit coupling, which is left out, takes much of r²SCAN+rVV10's gap, so the real masses may be far from these, and even several times lighter.", "The remaining notes are on the crystal's structure and ground state.", "The magnetic order is undecided, since the lowest states are too close to rank with confidence.", "The gap depends on the order: in r²SCAN+rVV10 and on the same k-points, another state, with opposed spins and no net moment, has a gap that is 0.38 eV wider."]}, "run_times": {"this_property": ["r²SCAN+rVV10 single point with band energies (3 atoms, 450 k-points, bands at 82 k-points, spin-polarised): 32 s on 4 vCPUs (Intel Xeon).", "r²SCAN+rVV10 single point with band energies, 4 runs (3 atoms, 450 k-points, spin-polarised): from 9 s (bands at 261 k-points) to 18 s (bands at 320 k-points) on 16 vCPUs (Intel Xeon), summing to 50 s.", "BoltzTraP2, band interpolation and Boltzmann transport (3 atoms, 8 bands, 593 irreducible k-points): 15 s on 4 vCPUs (AMD EPYC).", "Together these used 16 vCPU-minutes."]}}